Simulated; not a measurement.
{"formula": "LaFe2Al5", "space_group": "Immm", "property": "electric field gradients and quadrupole couplings", "method": {"name": "r²SCAN", "program": "dft", "known_error": "In our tests on 74 crystals, none a known magnet or with a U, 83 quadrupole couplings lay typically 10% from the measured ones, but small ones can be far off, and in four salts with nearly degenerate d orbitals Fe's Mössbauer splittings were mostly 1.6 to 3 times too large."}, "notes": ["The gradients are for atoms at rest. Vzz is the tensor's principal value of largest size. A coupling is the size of eQVzz/h, for the isotope's tabulated quadrupole moment Q (Stone, IAEA, INDC(NDS)-0833, 2021). A site's number counts its element's sites in the structure's order.", "The gradients are those of the magnetic state, whose order, uneven filling of the orbitals or slight distortion can give a site a gradient or an asymmetry that the structure's symmetry forbids. Where it makes a site's atoms differ, the largest is given. An NQR line leaves out the hyperfine field of that order, which would split it.", "The remaining notes are on the crystal's structure and ground state.", "r²SCAN puts the magnetic metals Cr, Fe and Co too low in energy beside many of their compounds, so one that has been made can seem unstable, most of all where that element is among its competing phases.", "r²SCAN can give a metal moments that are too large, or that the real one lacks, and can choose the wrong order."], "caution": "Some of these results are doubtful; see the notes after them.", "values": {"sites": {"La": {"Vzz_1e21_V_per_m2": 11.1, "asymmetry": 0.08, "isotope": "139La", "quadrupole_coupling_size_MHz": 55.3, "highest_NQR_line_MHz": 11.8}, "Fe": {"Vzz_1e21_V_per_m2": 2.59, "asymmetry": 0.34}, "Al1": {"Vzz_1e21_V_per_m2": -4.48, "asymmetry": 0.07, "Vzz_axis": "along c (towards a neighbouring Fe)", "isotope": "27Al", "quadrupole_coupling_size_MHz": 15.9, "highest_NQR_line_MHz": 4.76}, "Al2": {"Vzz_1e21_V_per_m2": 2.19, "asymmetry": 0.7, "Vzz_axis": "at 60° to its shortest bond (to Fe)", "isotope": "27Al", "quadrupole_coupling_size_MHz": 7.78, "highest_NQR_line_MHz": 2.16}}}, "structure": {"cell": {"a": 3.964, "b": 7.291, "c": 9.743}, "sites": [["La", "2a", 0, 0, 0], ["Fe", "4j", 0.5, 0, 0.2583], ["Al", "2d", 0.5, 0, 0.5], ["Al", "8l", 0, 0.1869, 0.3404]], "relaxed_in": "r²SCAN", "starting_structure": "a calculated one from the Alexandria database"}, "ground_state": {"method": "r²SCAN", "program": "dft", "energy_above_hull_meV_per_atom": 83, "magnetic_order": "antiferromagnetic"}, "notes_on_the_results": {"notes": ["By Löwdin's projections, Al1's p orbital along the axis of Vzz holds 0.87 electrons, and the two across it 0.69 each on average; Al2's p orbital along the axis of Vzz holds 0.70 electrons, and the two across it 0.79 each on average. These counts move charge from anions to cations, so they compare only between sites with like neighbours, and to about 0.03 electron. In our tests an imbalance of under 0.2 electron followed the gradient poorly.", "At La and Fe, a coarser mesh of k-points may change the gradient by up to a quarter, or by 0.04 × 10²¹ V/m² where it is small."]}, "run_times": {"this_property": ["r²SCAN single point with electric field gradients, 2 runs (16 atoms, spin-polarised): 20 s (320 k-points) and 40 s (700 k-points) on 16 vCPUs (AMD EPYC).", "r²SCAN single point (16 atoms, 320 k-points, spin-polarised): 25 s on 16 vCPUs (AMD EPYC).", "Together these used 23 vCPU-minutes."]}}